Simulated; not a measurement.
{"formula": "Ba2La2CoTe2O12", "space_group": "R-3", "property": "effective masses", "method": {"name": "r²SCAN+U without spin–orbit coupling or phonons, as the bare bands' conductivity masses, averaged over each edge's carriers at 300 K", "program": "The DFT code and BoltzTraP2 26.3.1"}, "notes": ["A carrier's mass is the harmonic mean over directions.", "The distance to the next band is the least at one k-point, among the states within 0.1 eV of the edge.", "The masses are averaged over magnetic domains.", "The moments are held in their order, which a real crystal may have lost at 300 K. Another order, even of nearly the same energy, can halve or double a heavy mass.", "Values are capped at 50 mₑ. A heavier mass is only rough, and the interpolation's noise can make it far too light.", "These masses can depend strongly on the U, and with the same U two codes differed by a quarter in one of our tests. Real carriers in such a crystal may hop as small polarons, which are left out.", "The remaining notes are on the crystal's structure and ground state.", "In our tests on oxides, the gap in r²SCAN with a U missed measured ones by 0.5 eV on average, and was about as often too wide as too narrow.", "r²SCAN+U can choose the wrong magnetic order, or give one to a crystal that really has none."], "caution": "Some of these results are doubtful; see the notes after them.", "structure": {"cell": {"a": 5.721, "c": 27.725}, "sites": [["Ba", "6c", 0, 0, 0.1367], ["La", "6c", 0, 0, 0.2894], ["Co", "3a", 0, 0, 0], ["Te", "6c", 0, 0, 0.4147], ["O", "18f", -0.0042, 0.4576, 0.8846], ["O", "18f", 0.0289, 0.5768, 0.2958]], "relaxed_in": "r²SCAN+U (U = 2.3 eV on Co)", "starting_structure": "a calculated one from the Open Quantum Materials Database"}, "values": {"electron_mass_mₑ": 0.92, "electron_masses_by_direction_mₑ": {"in the ab plane": 0.68, "along c": 3.2}, "electron_density_of_states_mass_mₑ": 0.96, "effective_density_of_conduction_states_at_300_K_per_cm3": 2.4e+19, "distance_to_the_next_conduction_band_of_its_spin_eV": 0.3, "hole_mass_mₑ": 8.4, "hole_masses_by_direction_mₑ": {"in the ab plane": 5.6, "along c": "over 50"}, "hole_density_of_states_mass_mₑ": 8.2, "effective_density_of_valence_states_at_300_K_per_cm3": 5.8e+20, "distance_to_the_next_valence_band_of_its_spin_eV": 0.01}, "ground_state": {"method": "r²SCAN+U", "program": "dft", "energy_above_hull_meV_per_atom": 0, "magnetic_order": "antiferromagnetic"}, "notes_on_the_results": {"notes": ["Holes: 5.62 mₑ in the ab plane and 790 along c, with a harmonic mean of 8.40. Their density-of-states mass, with all bands and valleys, is 8.15 mₑ. At the edge's own wavevector, the next band of its spin lies 0.11 eV lower. Among the states within 0.1 eV of the edge, that vertical distance falls to about 0.01 eV.", "The magnetic cell is twice as large as the crystal's primitive cell. That folds the bands, so the next band can be the same one, brought from another wavevector."], "on_the_method": {"known_error": "We have no test on magnets or on bands as narrow as its holes', whose masses depend strongly on the functional and the U, and whose real carriers often hop as small polarons."}}, "run_times": {"this_property": ["r²SCAN+U single point with band energies, 5 runs (38 atoms, 100 k-points, spin-polarised): from 99 s (bands at 58 k-points) to 7.4 min (bands at 296 k-points) on 16 vCPUs, summing to 21 min.", "BoltzTraP2, band interpolation and Boltzmann transport (38 atoms, 10 bands, 585 irreducible k-points): 6 s on 4 vCPUs (AMD EPYC).", "Together these used 5.6 vCPU-hours."]}}